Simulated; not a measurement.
{"material": "monolayer SnO on Ti(0001)", "family": "contacts to monolayer semiconductors", "design": {"channel": "SnO", "contact": "Ti", "face": null}, "system": "monolayer SnO on Ti(0001)", "channel": "SnO", "contact": "Ti", "contact_structure": "hcp", "contact_face": "(0001)", "method": "One unstrained sheet on a slab of the contact, relaxed in r²SCAN+rVV10 by our DFT code, with 0.1 eV of Gaussian smearing, from a structure that the learned potential PET-MAD had chosen and relaxed. The free sheet's HSE06 band edges, with spin–orbit shifts from r²SCAN in VASP, are placed by the electrostatic potential at the sheet's innermost atoms. The values are the cells' weighted mean.", "check_against_measurements": {"summary": "Against published spectra of 18 monolayers on clean conductors (such as those of Bruix et al.), hole barriers were 0.20 eV off (root mean square, and 0.64 at worst), and the change from one channel to another 0.13 eV off, while three monolayer transistors' electron barriers (Xing et al. and Liu et al.) were 0.16 to 0.63 eV under the calculated ones. The change from one contact to another is much less sure: in those spectra it was 0.23 eV off, no better than predicting no change (0.20), and in devices, mostly of thicker flakes that were calculated as one sheet, it was 0.34 eV off against 0.42, a gain that rests on one laboratory's series, with only 5 of 14 large calculated changes measured at half their size or more. One more measured contact gave no result, as its relaxation didn't settle. A later comparison, with one spectrum each of MoSSe, WSSe, PtTe₂, phosphorene, arsenene and PbI₂ (such as that of Sakano et al.), was worse: their hole barriers were 0.38 eV off (0.73 for phosphorene), and a change of channel 0.41 eV, against 0.73 for predicting none. Beyond those, only the dichalcogenides of Mo and W, PtSe₂, InSe and GaSe were compared. The other properties, the metallic compounds and most of the other contacts weren't.", "properties": {"electron barrier": {"bar": "missed, with an error of 0.23 eV in a change of contact in spectra, against 0.20 for predicting no change, though it met the bar in devices and, over all the spectra, for a change of channel", "least_change_taken_as_resolved": "0.45 eV"}, "hole barrier": {"bar": "missed, with an error of 0.23 eV in a change of contact in spectra, against 0.20 for predicting no change, though it met the bar in devices and, over all the spectra, for a change of channel", "least_change_taken_as_resolved": "0.45 eV"}}, "failed": {"a barrier's change between two contacts, against spectra": "an error in a change of 0.23 eV, against a bar of 0.40 and 0.20 for predicting no change, though it beat that against devices"}}, "limits": "This is an ideal, clean and static contact to an undoped sheet, unlike a metal that is evaporated straight onto one. The free sheet's edges are moved rigidly, which leaves out the contact's screening of the gap and the mixing of their states. Barriers read from transistors can be far lower. Only pure Fe, Co and Ni have spin, and no charge density wave is looked for, though a contact's free top layer can relax into one. The sheet can shift one thin slab's work function by up to about 0.3 eV.", "caution": "Some of these results are doubtful; see the notes after them.", "definitions": "The electron barrier is the sheet's conduction edge less the Fermi level, and the hole barrier the Fermi level less its valence edge. The spacing is between the two facing planes of atoms. The work of separation parts the two without letting either relax.", "free_sheet": {"structure": "litharge type", "lattice_A": [3.755, 3.755], "ionisation_energy_eV": 6.131, "electron_affinity_eV": 2.143}, "values": {"electron_barrier_eV": 1.607, "hole_barrier_eV": 2.381, "work_function_of_slab_underside_eV": 4.58, "vacuum_level_change_on_adding_sheet_eV": -0.74, "rigid_work_of_separation_J_per_m2": 1.842, "spacing_between_outer_planes_A": 2.493}, "cells": [{"contact_thickness": "4 planes", "contact_strains": [0.026, -0.0128], "area_A2": 112.79, "weight": 0.5, "values": {"electron_barrier_eV": 1.585, "hole_barrier_eV": 2.403, "work_function_of_slab_underside_eV": 4.57, "vacuum_level_change_on_adding_sheet_eV": -0.752, "rigid_work_of_separation_J_per_m2": 1.817, "spacing_between_outer_planes_A": 2.494}, "largest_force_eV_per_A": 0.028, "structure_from_learned_potential": {"cell_A": [[7.51, 7.51, 0.0], [-7.51, 7.51, 0.0], [0.0, 0.0, 25.669]], "symbols": ["Sn", "Sn", "O", "O", "Sn", "Sn", "O", "O", "Sn", "Sn", "O", "O", "Sn", "Sn", "O", "O", "Sn", "Sn", "O", "O", "Sn", "Sn", "O", "O", "Sn", "Sn", "O", "O", "Sn", "Sn", "O", "O", "Ti", "Ti", "Ti", "Ti", "Ti", "Ti", "Ti", "Ti", "Ti", "Ti", "Ti", "Ti", "Ti", "Ti", "Ti", "Ti", "Ti", "Ti", "Ti", "Ti", "Ti", "Ti", "Ti", "Ti", "Ti", "Ti", "Ti", "Ti", "Ti", "Ti", "Ti", "Ti", "Ti", "Ti", "Ti", "Ti", "Ti", "Ti", "Ti", "Ti", "Ti", "Ti", "Ti", "Ti", "Ti", "Ti", "Ti", "Ti", "Ti", "Ti", "Ti", "Ti", "Ti", "Ti", "Ti", "Ti", "Ti", "Ti", "Ti", "Ti"], "positions_A": [[0.544, 10.612, 18.661], [2.546, 12.368, 16.259], [0.676, 12.341, 17.352], [2.517, 10.422, 17.402], [0.509, 14.08, 18.664], [2.236, 16.121, 16.31], [0.343, 15.889, 17.497], [2.471, 14.298, 17.436], [4.034, 6.555, 18.669], [6.015, 8.339, 16.336], [4.186, 8.362, 17.504], [6.027, 6.455, 17.688], [4.281, 10.378, 18.612], [6.011, 12.391, 16.178], [4.326, 12.382, 17.552], [6.011, 10.299, 17.264], [4.255, 14.363, 18.63], [6.029, 16.369, 16.364], [4.15, 16.344, 17.472], [6.019, 14.451, 17.323], [4.014, 18.124, 18.667], [6.025, 19.844, 16.276], [3.88, 19.84, 17.341], [6.036, 18.208, 17.707], [7.743, 10.38, 18.616], [9.495, 12.356, 16.267], [7.7, 12.375, 17.54], [9.53, 10.434, 17.438], [7.784, 14.35, 18.634], [9.81, 16.09, 16.306], [7.906, 16.324, 17.483], [9.578, 14.269, 17.455], [4.549, 7.448, 13.886], [3.08, 4.906, 13.722], [1.591, 2.432, 13.813], [-0.005, -0.065, 13.887], [2.953, 9.938, 13.814], [1.569, 7.391, 13.814], [0.072, 4.895, 13.812], [-1.485, 2.477, 13.838], [1.453, 12.413, 13.721], [-0.019, 9.836, 13.898], [-1.488, 7.337, 13.827], [-3.038, 4.897, 13.809], [-1.49, 12.402, 13.655], [-2.951, 9.839, 13.903], [-4.538, 7.389, 13.815], [3.004, 6.675, 11.584], [1.502, 4.172, 11.584], [0.0, 1.669, 11.584], [6.008, 6.675, 11.584], [1.502, 9.179, 11.584], [0.0, 6.675, 11.584], [-1.502, 4.172, 11.584], [4.506, 9.179, 11.584], [0.0, 11.682, 11.584], [-1.502, 9.179, 11.584], [-3.004, 6.675, 11.584], [3.004, 11.682, 11.584], [-3.004, 11.682, 11.584], [-4.506, 9.179, 11.584], [-6.008, 6.675, 11.584], [4.506, 7.51, 9.17], [3.004, 5.006, 9.17], [1.502, 2.503, 9.17], [0.0, 0.0, 9.17], [3.004, 10.013, 9.17], [1.502, 7.51, 9.17], [0.0, 5.006, 9.17], [-1.502, 2.503, 9.17], [1.502, 12.516, 9.17], [0.0, 10.013, 9.17], [-1.502, 7.51, 9.17], [-3.004, 5.006, 9.17], [-1.502, 12.516, 9.17], [-3.004, 10.013, 9.17], [-4.506, 7.51, 9.17], [3.004, 6.675, 7.0], [1.502, 4.172, 7.0], [0.0, 1.669, 7.0], [6.008, 6.675, 7.0], [1.502, 9.179, 7.0], [0.0, 6.675, 7.0], [-1.502, 4.172, 7.0], [4.506, 9.179, 7.0], [0.0, 11.682, 7.0], [-1.502, 9.179, 7.0], [-3.004, 6.675, 7.0], [3.004, 11.682, 7.0], [-3.004, 11.682, 7.0], [-4.506, 9.179, 7.0], [-6.008, 6.675, 7.0]]}, "structure_after_dft": {"cell_A": [[7.51, 7.51, 0.0], [-7.51, 7.51, 0.0], [0.0, 0.0, 25.669]], "symbols": ["Sn", "Sn", "O", "O", "Sn", "Sn", "O", "O", "Sn", "Sn", "O", "O", "Sn", "Sn", "O", "O", "Sn", "Sn", "O", "O", "Sn", "Sn", "O", "O", "Sn", "Sn", "O", "O", "Sn", "Sn", "O", "O", "Ti", "Ti", "Ti", "Ti", "Ti", "Ti", "Ti", "Ti", "Ti", "Ti", "Ti", "Ti", "Ti", "Ti", "Ti", "Ti", "Ti", "Ti", "Ti", "Ti", "Ti", "Ti", "Ti", "Ti", "Ti", "Ti", "Ti", "Ti", "Ti", "Ti", "Ti", "Ti", "Ti", "Ti", "Ti", "Ti", "Ti", "Ti", "Ti", "Ti", "Ti", "Ti", "Ti", "Ti", "Ti", "Ti", "Ti", "Ti", "Ti", "Ti", "Ti", "Ti", "Ti", "Ti", "Ti", "Ti", "Ti", "Ti", "Ti", "Ti"], "positions_A": [[0.463, 10.595, 18.644], [2.515, 12.301, 16.252], [0.692, 12.338, 17.364], [2.445, 10.363, 17.462], [0.495, 14.089, 18.619], [2.293, 16.095, 16.304], [0.335, 15.887, 17.444], [2.471, 14.3, 17.434], [4.024, 6.579, 18.616], [6.015, 8.374, 16.329], [4.184, 8.378, 17.443], [6.014, 6.47, 17.588], [4.238, 10.335, 18.622], [6.017, 12.271, 16.212], [4.282, 12.312, 17.512], [6.015, 10.291, 17.343], [4.256, 14.307, 18.61], [6.014, 16.285, 16.325], [4.208, 16.291, 17.495], [6.016, 14.35, 17.316], [4.055, 18.106, 18.641], [6.016, 19.855, 16.187], [3.826, 19.848, 17.36], [6.014, 18.225, 17.587], [7.792, 10.333, 18.623], [9.51, 12.303, 16.252], [7.747, 12.312, 17.52], [9.583, 10.361, 17.457], [7.773, 14.31, 18.611], [9.737, 16.098, 16.304], [7.821, 16.294, 17.492], [9.556, 14.301, 17.43], [4.528, 7.428, 13.832], [3.068, 4.946, 13.716], [1.524, 2.442, 13.809], [-0.018, -0.08, 13.831], [2.986, 9.95, 13.805], [1.549, 7.429, 13.768], [0.038, 4.949, 13.774], [-1.5, 2.465, 13.793], [1.444, 12.456, 13.718], [-0.002, 9.915, 13.852], [-1.499, 7.412, 13.769], [-3.036, 4.949, 13.773], [-1.499, 12.448, 13.599], [-2.996, 9.917, 13.85], [-4.548, 7.433, 13.767], [3.004, 6.675, 11.592], [1.502, 4.172, 11.592], [0.0, 1.669, 11.592], [6.008, 6.675, 11.592], [1.502, 9.179, 11.592], [0.0, 6.675, 11.592], [-1.502, 4.172, 11.592], [4.506, 9.179, 11.592], [0.0, 11.682, 11.592], [-1.502, 9.179, 11.592], [-3.004, 6.675, 11.592], [3.004, 11.682, 11.592], [-3.004, 11.682, 11.592], [-4.506, 9.179, 11.592], [-6.008, 6.675, 11.592], [4.506, 7.51, 9.185], [3.004, 5.006, 9.185], [1.502, 2.503, 9.185], [0.0, 0.0, 9.185], [3.004, 10.013, 9.185], [1.502, 7.51, 9.185], [0.0, 5.006, 9.185], [-1.502, 2.503, 9.185], [1.502, 12.516, 9.185], [0.0, 10.013, 9.185], [-1.502, 7.51, 9.185], [-3.004, 5.006, 9.185], [-1.502, 12.516, 9.185], [-3.004, 10.013, 9.185], [-4.506, 7.51, 9.185], [3.004, 6.675, 7.045], [1.502, 4.172, 7.045], [0.0, 1.669, 7.045], [6.008, 6.675, 7.045], [1.502, 9.179, 7.045], [0.0, 6.675, 7.045], [-1.502, 4.172, 7.045], [4.506, 9.179, 7.045], [0.0, 11.682, 7.045], [-1.502, 9.179, 7.045], [-3.004, 6.675, 7.045], [3.004, 11.682, 7.045], [-3.004, 11.682, 7.045], [-4.506, 9.179, 7.045], [-6.008, 6.675, 7.045]]}}, {"contact_thickness": "5 planes", "contact_strains": [0.026, -0.0128], "area_A2": 112.79, "weight": 0.5, "values": {"electron_barrier_eV": 1.629, "hole_barrier_eV": 2.359, "work_function_of_slab_underside_eV": 4.59, "vacuum_level_change_on_adding_sheet_eV": -0.728, "rigid_work_of_separation_J_per_m2": 1.868, "spacing_between_outer_planes_A": 2.493}, "largest_force_eV_per_A": 0.03, "structure_from_learned_potential": {"cell_A": [[7.51, 7.51, 0.0], [-7.51, 7.51, 0.0], [0.0, 0.0, 27.991]], "symbols": ["Sn", "Sn", "O", "O", "Sn", "Sn", "O", "O", "Sn", "Sn", "O", "O", "Sn", "Sn", "O", "O", "Sn", "Sn", "O", "O", "Sn", "Sn", "O", "O", "Sn", "Sn", "O", "O", "Sn", "Sn", "O", "O", "Ti", "Ti", "Ti", "Ti", "Ti", "Ti", "Ti", "Ti", "Ti", "Ti", "Ti", "Ti", "Ti", "Ti", "Ti", "Ti", "Ti", "Ti", "Ti", "Ti", "Ti", "Ti", "Ti", "Ti", "Ti", "Ti", "Ti", "Ti", "Ti", "Ti", "Ti", "Ti", "Ti", "Ti", "Ti", "Ti", "Ti", "Ti", "Ti", "Ti", "Ti", "Ti", "Ti", "Ti", "Ti", "Ti", "Ti", "Ti", "Ti", "Ti", "Ti", "Ti", "Ti", "Ti", "Ti", "Ti", "Ti", "Ti", "Ti", "Ti", "Ti", "Ti", "Ti", "Ti", "Ti", "Ti", "Ti", "Ti", "Ti", "Ti", "Ti", "Ti", "Ti", "Ti", "Ti"], "positions_A": [[0.542, 10.617, 20.984], [2.547, 12.37, 18.582], [0.675, 12.344, 19.671], [2.515, 10.425, 19.726], [0.508, 14.08, 20.986], [2.237, 16.122, 18.635], [0.345, 15.889, 19.821], [2.473, 14.298, 19.758], [4.031, 6.556, 20.991], [6.013, 8.341, 18.663], [4.182, 8.364, 19.828], [6.025, 6.457, 20.012], [4.278, 10.38, 20.937], [6.01, 12.39, 18.5], [4.326, 12.383, 19.876], [6.01, 10.298, 19.592], [4.255, 14.362, 20.955], [6.027, 16.371, 18.692], [4.148, 16.348, 19.799], [6.018, 14.455, 19.647], [4.011, 18.13, 20.99], [6.022, 19.847, 18.598], [3.877, 19.844, 19.66], [6.033, 18.214, 20.031], [7.743, 10.381, 20.942], [9.49, 12.359, 18.59], [7.697, 12.376, 19.866], [9.528, 10.437, 19.76], [7.781, 14.351, 20.959], [9.805, 16.093, 18.632], [7.903, 16.328, 19.809], [9.573, 14.271, 19.777], [4.55, 7.448, 16.218], [3.082, 4.904, 16.048], [1.593, 2.432, 16.14], [-0.008, -0.064, 16.218], [2.951, 9.937, 16.141], [1.573, 7.388, 16.142], [0.074, 4.893, 16.14], [-1.485, 2.478, 16.167], [1.451, 12.41, 16.046], [-0.021, 9.828, 16.231], [-1.488, 7.334, 16.157], [-3.039, 4.895, 16.136], [-1.491, 12.4, 15.978], [-2.95, 9.832, 16.236], [-4.542, 7.386, 16.143], [3.004, 6.675, 13.899], [1.502, 4.172, 13.899], [0.0, 1.669, 13.899], [6.008, 6.675, 13.899], [1.502, 9.179, 13.899], [0.0, 6.675, 13.899], [-1.502, 4.172, 13.899], [4.506, 9.179, 13.899], [0.0, 11.682, 13.899], [-1.502, 9.179, 13.899], [-3.004, 6.675, 13.899], [3.004, 11.682, 13.899], [-3.004, 11.682, 13.899], [-4.506, 9.179, 13.899], [-6.008, 6.675, 13.899], [4.506, 7.51, 11.555], [3.004, 5.006, 11.555], [1.502, 2.503, 11.555], [0.0, 0.0, 11.555], [3.004, 10.013, 11.555], [1.502, 7.51, 11.555], [0.0, 5.006, 11.555], [-1.502, 2.503, 11.555], [1.502, 12.516, 11.555], [0.0, 10.013, 11.555], [-1.502, 7.51, 11.555], [-3.004, 5.006, 11.555], [-1.502, 12.516, 11.555], [-3.004, 10.013, 11.555], [-4.506, 7.51, 11.555], [3.004, 6.675, 9.172], [1.502, 4.172, 9.172], [0.0, 1.669, 9.172], [6.008, 6.675, 9.172], [1.502, 9.179, 9.172], [0.0, 6.675, 9.172], [-1.502, 4.172, 9.172], [4.506, 9.179, 9.172], [0.0, 11.682, 9.172], [-1.502, 9.179, 9.172], [-3.004, 6.675, 9.172], [3.004, 11.682, 9.172], [-3.004, 11.682, 9.172], [-4.506, 9.179, 9.172], [-6.008, 6.675, 9.172], [4.506, 7.51, 7.0], [3.004, 5.006, 7.0], [1.502, 2.503, 7.0], [0.0, 0.0, 7.0], [3.004, 10.013, 7.0], [1.502, 7.51, 7.0], [0.0, 5.006, 7.0], [-1.502, 2.503, 7.0], [1.502, 12.516, 7.0], [0.0, 10.013, 7.0], [-1.502, 7.51, 7.0], [-3.004, 5.006, 7.0], [-1.502, 12.516, 7.0], [-3.004, 10.013, 7.0], [-4.506, 7.51, 7.0]]}, "structure_after_dft": {"cell_A": [[7.51, 7.51, 0.0], [-7.51, 7.51, 0.0], [0.0, 0.0, 27.991]], "symbols": ["Sn", "Sn", "O", "O", "Sn", "Sn", "O", "O", "Sn", "Sn", "O", "O", "Sn", "Sn", "O", "O", "Sn", "Sn", "O", "O", "Sn", "Sn", "O", "O", "Sn", "Sn", "O", "O", "Sn", "Sn", "O", "O", "Ti", "Ti", "Ti", "Ti", "Ti", "Ti", "Ti", "Ti", "Ti", "Ti", "Ti", "Ti", "Ti", "Ti", "Ti", "Ti", "Ti", "Ti", "Ti", "Ti", "Ti", "Ti", "Ti", "Ti", "Ti", "Ti", "Ti", "Ti", "Ti", "Ti", "Ti", "Ti", "Ti", "Ti", "Ti", "Ti", "Ti", "Ti", "Ti", "Ti", "Ti", "Ti", "Ti", "Ti", "Ti", "Ti", "Ti", "Ti", "Ti", "Ti", "Ti", "Ti", "Ti", "Ti", "Ti", "Ti", "Ti", "Ti", "Ti", "Ti", "Ti", "Ti", "Ti", "Ti", "Ti", "Ti", "Ti", "Ti", "Ti", "Ti", "Ti", "Ti", "Ti", "Ti", "Ti"], "positions_A": [[0.462, 10.602, 20.952], [2.519, 12.306, 18.564], [0.693, 12.343, 19.671], [2.444, 10.366, 19.776], [0.494, 14.091, 20.928], [2.292, 16.101, 18.618], [0.332, 15.893, 19.759], [2.469, 14.307, 19.749], [4.025, 6.581, 20.926], [6.014, 8.38, 18.645], [4.185, 8.383, 19.758], [6.014, 6.471, 19.891], [4.236, 10.34, 20.938], [6.015, 12.279, 18.528], [4.279, 12.318, 19.832], [6.014, 10.297, 19.659], [4.254, 14.314, 20.927], [6.013, 16.288, 18.638], [4.207, 16.297, 19.807], [6.014, 14.354, 19.634], [4.056, 18.113, 20.95], [6.013, 19.86, 18.489], [3.826, 19.853, 19.666], [6.014, 18.23, 19.889], [7.792, 10.339, 20.939], [9.506, 12.308, 18.564], [7.748, 12.318, 19.836], [9.583, 10.366, 19.773], [7.773, 14.315, 20.927], [9.736, 16.102, 18.618], [7.82, 16.297, 19.806], [9.557, 14.306, 19.747], [4.529, 7.434, 16.146], [3.069, 4.951, 16.032], [1.522, 2.447, 16.123], [-0.023, -0.074, 16.143], [2.985, 9.956, 16.12], [1.547, 7.437, 16.081], [0.035, 4.956, 16.09], [-1.501, 2.468, 16.106], [1.44, 12.46, 16.033], [-0.005, 9.921, 16.163], [-1.501, 7.423, 16.085], [-3.036, 4.956, 16.09], [-1.501, 12.454, 15.903], [-2.996, 9.923, 16.161], [-4.55, 7.439, 16.08], [3.004, 6.675, 13.88], [1.502, 4.172, 13.88], [0.0, 1.669, 13.88], [6.008, 6.675, 13.88], [1.502, 9.179, 13.88], [0.0, 6.675, 13.88], [-1.502, 4.172, 13.88], [4.506, 9.179, 13.88], [0.0, 11.682, 13.88], [-1.502, 9.179, 13.88], [-3.004, 6.675, 13.88], [3.004, 11.682, 13.88], [-3.004, 11.682, 13.88], [-4.506, 9.179, 13.88], [-6.008, 6.675, 13.88], [4.506, 7.51, 11.571], [3.004, 5.006, 11.571], [1.502, 2.503, 11.571], [0.0, 0.0, 11.571], [3.004, 10.013, 11.571], [1.502, 7.51, 11.571], [0.0, 5.006, 11.571], [-1.502, 2.503, 11.571], [1.502, 12.516, 11.571], [0.0, 10.013, 11.571], [-1.502, 7.51, 11.571], [-3.004, 5.006, 11.571], [-1.502, 12.516, 11.571], [-3.004, 10.013, 11.571], [-4.506, 7.51, 11.571], [3.004, 6.675, 9.204], [1.502, 4.172, 9.204], [0.0, 1.669, 9.204], [6.008, 6.675, 9.204], [1.502, 9.179, 9.204], [0.0, 6.675, 9.204], [-1.502, 4.172, 9.204], [4.506, 9.179, 9.204], [0.0, 11.682, 9.204], [-1.502, 9.179, 9.204], [-3.004, 6.675, 9.204], [3.004, 11.682, 9.204], [-3.004, 11.682, 9.204], [-4.506, 9.179, 9.204], [-6.008, 6.675, 9.204], [4.506, 7.51, 7.061], [3.004, 5.006, 7.061], [1.502, 2.503, 7.061], [0.0, 0.0, 7.061], [3.004, 10.013, 7.061], [1.502, 7.51, 7.061], [0.0, 5.006, 7.061], [-1.502, 2.503, 7.061], [1.502, 12.516, 7.061], [0.0, 10.013, 7.061], [-1.502, 7.51, 7.061], [-3.004, 5.006, 7.061], [-1.502, 12.516, 7.061], [-3.004, 10.013, 7.061], [-4.506, 7.51, 7.061]]}}], "notes_on_the_results": {"notes": ["a bond in the sheet has changed by over 10%, so the barriers only say where the free sheet's edges would lie"]}, "run_times": ["starting structure from the learned potential PET-MAD, 2 runs (92 to 107 atoms): 91 to 104 s each on 16 vCPUs (AMD EPYC).", "r²SCAN+rVV10 relaxation in our DFT code (92 atoms): 1,428 s on 16 vCPUs (AMD EPYC).", "r²SCAN+rVV10 single point in our DFT code, 2 runs (92 to 107 atoms): 136 to 204 s each on 60 vCPUs (Intel Xeon).", "r²SCAN+rVV10 single points on the whole and its two parts in our DFT code (92 atoms): 247 s on 16 vCPUs (AMD EPYC).", "r²SCAN+rVV10 relaxation in our DFT code (107 atoms): 1,231 s on 60 vCPUs (Intel Xeon).", "r²SCAN+rVV10 single points on the whole and its two parts in our DFT code (107 atoms): 168 s on 60 vCPUs (AMD EPYC)."]}